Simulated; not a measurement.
{"formula": "YCuO2", "space_group": "P6_3/mmc", "property": "point defect", "of": {"defect": "Mg on Y's site"}, "method": {"name": "r²SCAN supercell at one k-point, searched from several starting structures in PBEsol, corrected for its size, and set against HSE06's band edges", "program": "VASP 6.6.1, with our DFT code for the band edges and the permittivity, and pydefect 0.10.1 for the correction", "known_error": "Twenty-four acceptors' levels were 0.26 eV from measured ones on average, and mostly too deep, and localised holes were up to 0.8 eV too deep; formation energies were 0.5 eV off for Schottky and Frenkel pairs, nearly all in halides, and a like calculation of neutral oxygen vacancies was 0.8 eV off."}, "notes": ["Charges from +1 to −1 were calculated, in a supercell of 72 atoms whose images lie 10.6 Å apart. There, at one mean-value k-point, away from Γ, VASP relaxed six defect structures with PBEsol, and then, with r²SCAN, the best at each charge that the defect held. A relaxation stops, often at its first step in the second functional, once it is predicted to gain under 4 meV more in the first or 8 meV in the second, and that gain is counted. One that runs out of steps may have up to 50 meV left. The size correction (after Kumagai and Oba) uses a static permittivity of 7.7 to 11.6 by axis.", "The remaining notes are on the crystal's structure and ground state.", "r²SCAN binds monovalent Cu in oxides too weakly against divalent Cu and the metal, by about 0.1 eV for each Cu atom in our test against measurement. So it makes Cu₂O unstable against CuO and Cu, though the real one is stable.", "r²SCAN puts Cu's and Ag's filled d levels too high, so such a compound's gap is typically 0.8 to 1.5 eV too narrow, and can close."], "caution": "Some of these results are doubtful; see the notes after them.", "values": {"host_band_gap_eV": 3.95, "stable_charges": [0, -1], "further_charges_may_be_stable": true, "transition_levels": [{"charges": "0/-1", "above_valence_band_eV": 0.72, "below_conduction_band_eV": 3.23, "kind": "hole localised at the defect"}], "formation_energy_with_fermi_level_at_valence_band_top_eV": {"0": 1.48, "-1": 2.2}, "formation_energy_with_fermi_level_in_mid_gap_eV": 0.23, "growth_for_these_energies": {"favours_the_defect": "most", "chemical_potentials_from_elements_at_0_K_eV": {"Mg": -4.4, "Y": -7.37}, "in_equilibrium_with": ["the phases into which the crystal would decompose, in its place", "solid CuO from the Materials Project", "solid MgO from the Materials Project"]}, "unpaired_electrons": {"0": 1, "-1": 0}, "capture_of_a_carrier": {"charge_before": 0, "captures": "electron", "zero_phonon_line_eV": 3.23, "relaxation_energy_eV": 0.56, "mean_phonon_energy_meV": 58, "huang_rhys_factor": 9.8, "classical_barrier_to_nonradiative_capture_eV": 3.15, "emission_peak_if_radiative_eV": 2.66, "emission_width_at_300_K_eV": 0.47}}, "structure": {"cell": {"a": 3.533, "c": 11.329}, "sites": [["Y", "2a", 0, 0, 0], ["Cu", "2c", "1/3", "2/3", 0.25], ["O", "4f", "1/3", "2/3", 0.0904]], "relaxed_in": "r²SCAN", "starting_structure": "a calculated one from the Materials Project"}, "ground_state": {"method": "r²SCAN", "program": "our DFT code", "energy_above_hull_meV_per_atom": 20, "magnetic_order": "none"}, "notes_on_the_results": {"notes": ["Aligned by the mean electrostatic potential, HSE06's valence-band top lies 0.72 eV below r²SCAN's, and its conduction-band bottom 0.22 eV above r²SCAN's, whose gap is 3.00 eV with the supercell's settings. Unless it is said below, a deep level stays put while those edges move, so its depth changes by that edge's shift.", "At the level (0/−1) the hole is localised on a single Cu (one with 2 O neighbours). Its energy is taken from the orbital that it empties, in the distorted cell with that orbital filled, since r²SCAN would spread it out, and moves with the valence-band top from r²SCAN to HSE06. It isn't known whether the defect can turn positive, since no starting structure put a second hole into the first one's distortion.", "At a charge of −1, it has 6 O at 2.21 to 2.24 Å, where Y had 6 O at 2.28 Å. At a charge of 0 the defect has the localised hole. 71% of its orbital is on one Cu, with 20% in all on two O nearby. The Cu's 2 bonds to O, of 1.82 Å, shorten by 0.05 Å.", "These energies put the crystal 20 meV per atom above its competing phases of other formulas, which is within the functional's error, so it is taken as level with them, which narrows the chemical potentials' range or fixes them.", "At a charge of 0 the defect can capture an electron from the conduction-band bottom, which frees 3.23 eV. The atoms then move, by 2.2 amu^½ Å in mass-weighted distance, and give 0.56 eV to phonons, so the emission peaks at 2.66 eV. Of that relaxation, 0.21 eV is the correction for the cell's size, mostly for the ions' polarisation beyond it. The motion and its forces are only those within the cell. By the forces that set off that motion, the phonons' mean energy is 58 meV, and so the Huang–Rhys factor is 9.8. That makes the band 0.42 eV wide at half its height in the cold, and 0.47 eV at 300 K. The two states' parabolas cross 3.1 eV up, which is the classical barrier to capture without light. Any error in HSE06's gap passes into these energies. Stiff modes rule the phonons' mean energy, so the Huang–Rhys factor is a lower bound. The electron is taken from its band's edge, though by this method it first traps itself in this crystal, by perhaps 0.81 eV, which would lower the zero-phonon line by as much. In our tests in GaN, this method's emission peaks were 0.15 to 0.9 eV too low.", "By this method a hole also traps itself in the perfect crystal, by 0.19 eV, so no more than the rest of its depth binds it to the defect.", "O₂ is taken as no richer than at 1000 K and 1 bar, and all else is at 0 K. With the Fermi level less than 1.75 eV below the conduction-band bottom its energy is below zero, so it would form until it had pushed the Fermi level back.", "Only the nearest neighbours are listed, so longer bonds may be left out. HSE06 often makes so wide a gap too narrow, by a few tenths of an eV or, in the widest, by over 2 eV, so levels may lie further from one edge or both than is given, and one just inside the true gap may be missed. The edges' error also passes into the formation energies of charged states, and of those with a shallow or localised carrier."]}, "run_times": {"this_property": ["Our DFT code, r²SCAN single point (8 atoms, 98 k-points): 5 s on 4 vCPUs (Intel Xeon 6975P-C).", "Our DFT code, HSE06 single point with band energies (8 atoms, 98 k-points, bands at 2 k-points): 18 s on 16 vCPUs (AMD EPYC).", "Our DFT code, r²SCAN single point with band energies (8 atoms, 192 k-points, bands at 4 k-points): 6 s on 4 vCPUs (AMD EPYC).", "Our DFT code, r²SCAN DFPT Γ-point phonons, permittivity and Born charges with their ground state (8 atoms, 98 k-points, further k-points of its own for the field's response): 65 s on 4 vCPUs (Intel Xeon Platinum 8259CL).", "pydefect, finite-size charge corrections, 9 runs: 2 to 3 s each on 4 vCPUs (AMD EPYC), summing to 21 s.", "Its runs, timed or not, include those on the perfect crystal, and any on an element, but not those behind its hull of competing phases."]}}